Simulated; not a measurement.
{"formula": "Sc2Co3Si5", "space_group": "C2/c", "property": "electric field gradients and quadrupole couplings", "method": {"name": "r²SCAN", "program": "dft", "known_error": "In our tests on 74 crystals, none a known magnet or with a U, 83 quadrupole couplings lay typically 10% from the measured ones, but small ones can be far off, and in four salts with nearly degenerate d orbitals Fe's Mössbauer splittings were mostly 1.6 to 3 times too large."}, "notes": ["The gradients are for atoms at rest. Vzz is the tensor's principal value of largest size. A coupling is the size of eQVzz/h, for the isotope's tabulated quadrupole moment Q (Stone, IAEA, INDC(NDS)-0833, 2021). A site's number counts its element's sites in the structure's order.", "The gradients are those of the magnetic state, whose order, uneven filling of the orbitals or slight distortion can give a site a gradient or an asymmetry that the structure's symmetry forbids. Where it makes a site's atoms differ, the largest is given. An NQR line leaves out the hyperfine field of that order, which would split it.", "The remaining notes are on the crystal's structure and ground state.", "r²SCAN can give a metal moments that are too large, or that the real one lacks, and can choose the wrong order."], "caution": "Some of these results are doubtful; see the notes after them.", "structure": {"cell": {"a": 10.364, "b": 11.142, "c": 5.316, "beta": 118}, "sites": [["Sc", "8f", 0.2314, 0.1402, 0.2346], ["Co", "4e", 0, 0.5025, 0.25], ["Co", "8f", 0.0962, 0.1401, 0.6285], ["Si", "4e", 0, 0.0146, 0.25], ["Si", "4e", 0, 0.2728, 0.25], ["Si", "4e", 0, 0.7094, 0.25], ["Si", "8f", 0.1696, 0.4042, 0.1698]], "relaxed_in": "r²SCAN", "starting_structure": "a calculated one from the Materials Project"}, "values": {"sites": {"Sc": {"Vzz_1e21_V_per_m2": -1.02, "asymmetry": 0.85, "Vzz_axis": "at 89° to its shortest bond (to Si)", "isotope": "45Sc", "quadrupole_coupling_size_MHz": 5.45, "highest_NQR_line_MHz": 1.08}, "Co1": {"Vzz_1e21_V_per_m2": -1.9, "asymmetry": 1.0, "isotope": "59Co", "quadrupole_coupling_size_MHz": 19.3, "highest_NQR_line_MHz": 3.68}, "Co2": {"Vzz_1e21_V_per_m2": -3.8, "asymmetry": 0.7, "isotope": "59Co", "quadrupole_coupling_size_MHz": 38.5, "highest_NQR_line_MHz": 7.84}, "Si1": {"Vzz_1e21_V_per_m2": -3.18, "asymmetry": 0.43}, "Si2": {"Vzz_1e21_V_per_m2": -2.03, "asymmetry": 0.06}, "Si3": {"Vzz_1e21_V_per_m2": 5.29, "asymmetry": 0.56}, "Si4": {"Vzz_1e21_V_per_m2": -4.59, "asymmetry": 0.15}}}, "ground_state": {"method": "r²SCAN", "program": "dft", "energy_above_hull_meV_per_atom": 0, "magnetic_order": "antiferromagnetic", "kind_of_order_is_decided_in_this_method": false}, "notes_on_the_results": {"notes": ["At Co1, Co2, Si1, Si2, Si3 and Si4, a coarser mesh of k-points may change the gradient by up to a quarter, or by 0.04 × 10²¹ V/m² where it is small.", "Where the asymmetry is near 1, Vzz's sign and axis say little.", "The remaining notes are on the crystal's structure and ground state.", "The magnetic order is undecided, since the lowest states are too close to rank with confidence."]}, "run_times": {"this_property": ["r²SCAN single point with electric field gradients, 2 runs (40 atoms, spin-polarised): 2.1 min (108 k-points) and 3.8 min (180 k-points) on 16 vCPUs (AMD EPYC)."]}}